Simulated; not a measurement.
{"material": "amorphous SiO₂/largely crystalline HfO₂ with an oxide layer of Ga", "family": "dipole layers between amorphous silica and largely crystalline hafnia", "design": {"dopant": "Ga", "codopant": null, "share": 50}, "added_cations_1e14_per_cm2": {"Ga": 7.26}, "method": "Learned potentials made this structure. NEP89 quenched the two films, and PET-MAD relaxed them, and then, with every mass set to 25 u, melted the middle of the stack at 5000 K, held it at 3200 K for 4.5 ps, cooled it to 1400 K in 9 ps and then to 100 K, and relaxed it. r²SCAN at 500 eV (PAW, Γ point, dipole correction) then relaxed it for up to 12 steps, towards 0.12 eV/Å. Atoms tagged 0 stayed where the potentials put them, and those tagged 2 moved as one body. The undoped stacks' and crystalline oxides' values were calculated beforehand in the DFT code, with the same PAW files. A threshold shift is the vacuum step of a blank, which is the same stack with a layer of HfO₂, less this stack's.", "check_against_measurements": "This method missed its check: for six elements, differences between mean shifts were 0.32 V off, where 0.25 was allowed and predicting no change gives 0.44. That supports a large change's direction, and not its size. The other quantities are unchecked. No measured shift was compared for Ga.", "limits": "There is no silicon channel, gate metal or fixed charge, and the layer was put at the interface by hand. The potentials have no explicit long-range electrostatics. PET-MAD's energies favour large dipoles more than r²SCAN's do, so it probably exaggerates differences between layers. The slab's free faces can set its gap. The melt's height is fixed by an assumed volume for each oxide, which the added thickness mostly repeats.", "note": "This is one small glass. Its step scatters from glass to glass by 0.6 to 1.2 V, depending on the layer, so only the mean of many is a prediction. A state's shares are as the DFT code divides it among the atoms, and another division would give other shares.", "zero_of_the_shifts": "The blank only adds HfO₂ to HfO₂, which should shift nothing, yet its vacuum step lies 0.26 ± 0.05 V from that of the stack with no layer, for an unknown cause. So the zero of these shifts is unsure by about that much, and those from the blank were mostly more negative than the measured ones.", "threshold_shift_of_all_cells_V": {"mean": 0.137, "standard_error": 0.067, "cells": 128, "mean_from_the_stack_with_no_layer": 0.402}, "r2SCAN": {"vacuum_step_hafnia_less_silica_eV": -1.557, "slab_gap_eV": 4.144, "highest_filled_state_shares": {"Si": 0.0, "O": 0.95, "Hf": 0.02, "Ga": 0.03}, "lowest_empty_state_shares": {"Si": 0.01, "O": 0.55, "Hf": 0.17, "Ga": 0.26}, "threshold_shift_V": 0.316, "largest_force_left_eV_per_angstrom": 0.099, "dopants": {"Ga": {"effective_coordination_number": 4.31, "oxygen_bond_angstrom": 1.893, "share_of_its_oxygens_on_Si": 0.27, "share_of_its_oxygens_on_Hf": 0.83}}, "Si_O_Si_bridges": 43, "oxygens_on_one_Si": 10, "O_O_bonds": 0}, "structure_from_the_learned_potentials": {"cell_angstrom": [10.5, 10.5, 29.0], "elements": "Si Si O O O O Si Si O Si Si Si O O Si O O O O O Si Si Si O Si Si O O Si Si O Si O O O O O Si Si O O O O O O O O O O O Si O Si O O O Si O O O Si O O O O O O O O Si Si O O O O O Hf Hf Hf O O O Hf O O O O O Hf O Hf O Hf O O O O Hf O O Hf O Hf Hf Hf O O Hf Hf O Hf O O O O O Hf O O O O O Hf Hf Hf O Hf O Hf O O O O O O Hf O O O O O Hf O Hf O Ga Ga O Ga O Ga O O O O O Ga Ga O O Ga O O Ga", "tags": "11101110100010000010101010011111000100001110011001001010010111100110010111211111121212222121212112221222111211222212111221212112221111222222112111111111111111111111", "positions_angstrom": [[1.242, 0.704, 12.231], [8.07, 1.082, 9.474], [2.205, 5.892, 9.93], [2.651, 1.291, 7.482], [2.398, 0.521, 13.331], [8.23, 9.217, 12.572], [4.372, 8.007, 12.33], [8.625, 1.405, 6.373], [7.223, 6.802, 13.073], [2.862, 2.906, 7.413], [1.826, 6.92, 8.766], [10.411, 3.842, 6.323], [5.17, 6.192, 15.611], [6.499, 3.457, 7.646], [7.624, 4.631, 7.69], [4.256, 3.054, 6.491], [7.015, 5.874, 6.866], [8.949, 10.359, 5.95], [5.752, 8.791, 12.088], [7.37, 8.236, 5.824], [8.947, 0.112, 12.244], [3.783, 0.12, 7.52], [2.57, 4.333, 10.174], [3.461, 9.398, 6.489], [7.209, 8.081, 12.058], [7.291, 8.768, 9.031], [8.755, 1.414, 8.016], [7.792, 3.861, 14.181], [0.164, 3.645, 11.741], [7.665, 3.949, 10.545], [9.713, 9.653, 15.588], [4.938, 4.873, 12.097], [2.096, 7.242, 5.619], [6.136, 8.044, 8.141], [7.091, 1.838, 5.887], [2.523, 5.312, 14.727], [9.135, 4.276, 7.236], [0.604, 6.722, 6.107], [6.324, 7.329, 6.677], [3.176, 3.6, 8.871], [1.814, 0.255, 10.752], [4.116, 10.18, 15.62], [7.367, 2.422, 10.051], [7.843, 4.937, 9.254], [9.776, 2.42, 5.741], [7.513, 7.934, 10.43], [1.585, 8.413, 9.418], [1.421, 3.504, 6.906], [3.222, 7.095, 7.942], [9.091, 3.892, 11.372], [3.409, 7.758, 6.464], [8.639, 8.682, 8.072], [7.591, 2.197, 14.27], [4.869, 7.239, 5.955], [3.277, 8.704, 11.373], [10.0, 7.893, 5.842], [8.78, 8.806, 6.423], [10.472, 10.296, 12.683], [7.026, 10.352, 9.278], [6.355, 4.452, 11.378], [1.032, 4.91, 14.395], [4.574, 6.454, 11.94], [1.098, 3.723, 10.428], [5.224, 0.85, 7.295], [3.758, 9.966, 8.981], [0.647, 4.778, 12.815], [3.663, 4.139, 11.371], [0.204, 5.249, 5.486], [0.657, 6.54, 7.724], [2.625, 9.484, 10.102], [5.748, 2.313, 6.774], [9.047, 0.553, 10.669], [0.481, 3.58, 15.144], [6.116, 2.439, 19.888], [7.878, 2.486, 23.508], [8.174, 1.326, 13.042], [9.165, 4.227, 15.705], [4.774, 4.46, 19.342], [4.889, 7.747, 19.416], [1.721, 8.617, 15.381], [3.737, 9.458, 19.881], [2.628, 5.991, 23.502], [10.062, 7.673, 19.311], [10.319, 2.489, 23.451], [0.481, 1.305, 17.51], [7.88, 5.985, 23.504], [2.621, 9.49, 23.506], [10.273, 7.742, 21.495], [9.024, 7.738, 23.081], [0.997, 4.296, 17.948], [6.437, 9.486, 21.981], [0.919, 2.42, 19.792], [9.025, 0.735, 23.083], [0.963, 9.487, 19.571], [7.55, 4.233, 21.692], [0.801, 5.956, 19.888], [8.829, 2.424, 19.711], [3.771, 0.737, 23.081], [5.023, 0.736, 21.497], [7.552, 0.734, 21.695], [2.253, 2.601, 17.828], [5.024, 7.735, 21.494], [3.771, 7.739, 23.078], [3.774, 4.238, 23.083], [10.033, 0.756, 19.374], [6.085, 6.001, 19.913], [6.299, 4.264, 17.966], [1.188, 5.991, 21.975], [7.523, 9.281, 17.964], [6.293, 7.47, 17.884], [6.438, 5.985, 21.98], [7.551, 7.737, 21.693], [5.023, 4.236, 21.498], [10.275, 0.737, 21.496], [3.451, 4.749, 17.556], [10.32, 5.99, 23.448], [0.056, 7.912, 15.986], [6.214, 9.577, 19.582], [3.641, 2.709, 19.316], [2.301, 7.741, 21.687], [2.303, 0.74, 21.69], [3.766, 8.235, 17.634], [6.437, 2.483, 21.981], [7.335, 2.463, 18.296], [1.185, 9.491, 21.976], [8.707, 2.088, 15.508], [4.643, 0.8, 19.393], [10.315, 9.491, 23.451], [1.188, 2.489, 21.978], [2.626, 2.49, 23.507], [9.045, 7.978, 17.525], [1.065, 7.406, 17.785], [6.583, 9.313, 16.194], [8.87, 3.73, 17.603], [5.062, 9.486, 23.449], [9.025, 4.234, 23.079], [5.068, 2.486, 23.455], [5.07, 5.99, 23.454], [7.873, 9.486, 23.514], [2.302, 4.239, 21.692], [3.55, 6.17, 19.556], [10.051, 4.165, 19.364], [10.274, 4.235, 21.493], [4.975, 8.242, 15.993], [8.446, 0.682, 17.812], [7.342, 5.887, 17.876], [3.948, 4.667, 15.649], [8.831, 5.912, 19.088], [9.706, 0.764, 16.291], [0.566, 2.185, 12.308], [6.618, 5.62, 14.414], [6.142, 1.811, 14.763], [10.428, 6.007, 15.085], [3.634, 2.722, 16.134], [3.0, 0.638, 18.076], [8.971, 9.426, 19.598], [2.077, 5.862, 18.381], [4.867, 1.313, 15.953], [4.002, 8.251, 13.914], [5.742, 1.213, 17.66], [2.804, 9.675, 14.418], [5.157, 4.547, 13.687], [7.798, 5.748, 16.006], [2.489, 9.392, 18.49]]}, "structure_after_r2SCAN": {"cell_angstrom": [10.5, 10.5, 29.0], "elements": "Si Si O O O O Si Si O Si Si Si O O Si O O O O O Si Si Si O Si Si O O Si Si O Si O O O O O Si Si O O O O O O O O O O O Si O Si O O O Si O O O Si O O O O O O O O Si Si O O O O O Hf Hf Hf O O O Hf O O O O O Hf O Hf O Hf O O O O Hf O O Hf O Hf Hf Hf O O Hf Hf O Hf O O O O O Hf O O O O O Hf Hf Hf O Hf O Hf O O O O O O Hf O O O O O Hf O Hf O Ga Ga O Ga O Ga O O O O O Ga Ga O O Ga O O Ga", "tags": "11101110100010000010101010011111000100001110011001001010010111100110010111211111121212222121212112221222111211222212111221212112221111222222112111111111111111111111", "positions_angstrom": [[1.249, 0.774, 12.09], [8.072, 1.074, 9.448], [2.183, 5.898, 9.936], [2.651, 1.291, 7.482], [2.456, 0.652, 13.137], [8.221, 9.279, 12.481], [4.377, 7.992, 12.166], [8.625, 1.405, 6.373], [7.267, 6.841, 12.943], [2.862, 2.906, 7.413], [1.826, 6.92, 8.766], [10.411, 3.842, 6.323], [5.235, 6.291, 15.338], [6.499, 3.457, 7.646], [7.624, 4.631, 7.69], [4.256, 3.054, 6.491], [7.015, 5.874, 6.866], [8.949, 10.359, 5.95], [5.754, 8.778, 11.921], [7.37, 8.236, 5.824], [8.995, 0.136, 12.138], [3.783, 0.12, 7.52], [2.505, 4.327, 10.131], [3.461, 9.398, 6.489], [7.235, 8.118, 11.96], [7.291, 8.768, 9.031], [8.755, 1.414, 8.016], [7.798, 3.977, 13.909], [0.124, 3.67, 11.576], [7.621, 3.923, 10.5], [9.645, 9.751, 15.227], [4.873, 4.849, 11.992], [2.096, 7.242, 5.619], [6.136, 8.044, 8.141], [7.091, 1.838, 5.887], [2.567, 5.449, 14.39], [9.135, 4.276, 7.236], [0.604, 6.722, 6.107], [6.324, 7.329, 6.677], [3.176, 3.6, 8.871], [1.785, 0.294, 10.617], [4.198, 10.257, 15.296], [7.34, 2.394, 10.025], [7.843, 4.937, 9.254], [9.776, 2.42, 5.741], [7.582, 7.909, 10.375], [1.551, 8.423, 9.37], [1.421, 3.504, 6.906], [3.222, 7.095, 7.942], [9.04, 3.886, 11.32], [3.409, 7.758, 6.464], [8.639, 8.682, 8.072], [7.602, 2.315, 14.006], [4.869, 7.239, 5.955], [3.236, 8.709, 11.295], [10.0, 7.893, 5.842], [8.78, 8.806, 6.423], [10.52, 10.327, 12.578], [7.026, 10.352, 9.278], [6.283, 4.402, 11.294], [1.079, 5.02, 14.104], [4.58, 6.436, 11.792], [1.017, 3.703, 10.233], [5.224, 0.85, 7.295], [3.758, 9.966, 8.981], [0.662, 4.863, 12.54], [3.557, 4.117, 11.362], [0.204, 5.249, 5.486], [0.657, 6.54, 7.724], [2.586, 9.498, 10.035], [5.748, 2.313, 6.774], [9.118, 0.544, 10.564], [0.55, 3.688, 14.871], [6.134, 2.542, 19.487], [7.902, 2.591, 23.097], [8.234, 1.393, 12.849], [9.221, 4.348, 15.406], [4.795, 4.537, 18.925], [4.9, 7.86, 19.021], [1.687, 8.788, 15.098], [3.742, 9.559, 19.485], [2.652, 6.096, 23.09], [10.108, 7.778, 18.926], [10.343, 2.594, 23.04], [0.513, 1.4, 17.118], [7.904, 6.09, 23.092], [2.645, 9.595, 23.094], [10.297, 7.846, 21.083], [9.048, 7.843, 22.67], [1.042, 4.407, 17.559], [6.461, 9.591, 21.569], [0.941, 2.525, 19.39], [9.049, 0.84, 22.672], [0.993, 9.598, 19.17], [7.574, 4.337, 21.28], [0.851, 6.061, 19.488], [8.85, 2.52, 19.347], [3.795, 0.842, 22.67], [5.047, 0.841, 21.085], [7.576, 0.838, 21.284], [2.269, 2.69, 17.406], [5.048, 7.84, 21.083], [3.795, 7.844, 22.667], [3.798, 4.343, 22.671], [10.056, 0.857, 18.986], [6.136, 6.09, 19.478], [6.329, 4.339, 17.556], [1.212, 6.096, 21.564], [7.568, 9.392, 17.593], [6.335, 7.602, 17.518], [6.462, 6.09, 21.568], [7.575, 7.842, 21.282], [5.047, 4.341, 21.087], [10.299, 0.842, 21.084], [3.5, 4.848, 17.163], [10.344, 6.095, 23.037], [0.03, 8.024, 15.622], [6.23, 9.69, 19.19], [3.661, 2.803, 18.899], [2.325, 7.846, 21.275], [2.327, 0.845, 21.278], [3.797, 8.326, 17.253], [6.461, 2.588, 21.57], [7.378, 2.558, 17.922], [1.209, 9.595, 21.564], [8.697, 2.229, 15.252], [4.659, 0.899, 18.995], [10.339, 9.595, 23.039], [1.212, 2.594, 21.566], [2.65, 2.595, 23.095], [9.085, 8.08, 17.167], [1.101, 7.514, 17.402], [6.671, 9.428, 15.813], [8.921, 3.841, 17.278], [5.086, 9.591, 23.037], [9.049, 4.339, 22.667], [5.092, 2.591, 23.043], [5.094, 6.095, 23.043], [7.897, 9.591, 23.102], [2.326, 4.344, 21.28], [3.589, 6.264, 19.161], [10.099, 4.262, 18.978], [10.298, 4.34, 21.081], [5.072, 8.334, 15.665], [8.485, 0.782, 17.453], [7.348, 5.99, 17.599], [4.001, 4.756, 15.276], [8.876, 6.021, 18.743], [9.726, 0.861, 15.923], [0.549, 2.238, 12.186], [6.666, 5.664, 14.233], [6.141, 1.928, 14.431], [10.462, 6.107, 14.762], [3.627, 2.795, 15.762], [3.028, 0.733, 17.665], [8.999, 9.527, 19.233], [2.122, 5.971, 17.974], [4.872, 1.411, 15.611], [4.009, 8.258, 13.734], [5.782, 1.307, 17.281], [2.853, 9.754, 14.156], [5.133, 4.54, 13.578], [7.881, 5.862, 15.753], [2.507, 9.49, 18.069]]}, "run_times": ["melt and quench of 2 cells with the learned potential PET-MAD, 64 runs (164 atoms): 2,658 to 6,344 s each on 4 vCPUs (AMD EPYC, Intel Xeon).", "r²SCAN relaxation, 128 runs (164 atoms): 89 to 1,094 s each on 16 vCPUs (AMD EPYC, Intel Xeon).", "HSE06 single point, 4 runs (164 atoms): 358 to 728 s each on 16 vCPUs (AMD EPYC, Intel Xeon)."]}